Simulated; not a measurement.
{"formula": "K3VO4", "space_group": "I-42m", "property": "infrared spectrum", "method": {"name": "r²SCAN, from the harmonic vibrations at Γ and the Born charges", "program": "dft", "known_error": "In our tests of r²SCAN on 200 measured infrared and Raman lines of 41 crystals, half of the frequencies were within 1.6% and nine in ten within 7%, soft ones worst, but no intensity was compared with a measurement."}, "notes": ["By symmetry, the optical modes are 2A1 + 2B1, seen in Raman spectra alone; 4B2 + 6E, seen in both Raman and infrared spectra; and A2, seen in neither.", "Only a few kinds of bond are examined in naming a mode's motion, so it may also stretch others.", "The lines are at their harmonic, transverse frequencies. Stability away from Γ wasn't calculated. Intensities are areas, averaged over directions and for a mole of the formula as it's written. A relative one has the largest as 100, and is null where symmetry forbids the line. Brackets give the direction of the field that is absorbed. Only the main shares of the kinetic energy are given.", "The remaining notes are on the crystal's structure and ground state.", "In a chromate or an alkali metal's vanadate, the gap in r²SCAN can be too wide, as four were by 15 to 23% in our tests."], "caution": "The crystal's structure or ground state is in some doubt; see the notes after the results.", "values": {"infrared_active_lines": 10, "strongest_line_cm-1": 784, "its_intensity_km_per_mol": 1924, "total_intensity_km_per_mol": 3558, "highest_polar_longitudinal_frequency_cm-1": 861, "lines": [{"frequency_cm-1": 58, "symmetry": "E (⊥ c)", "relative_intensity": 0, "raman_active": true, "kinetic_energy": "O 58%, K 41%", "motion": "turns VO₄ groups"}, {"frequency_cm-1": 103, "symmetry": "B2 (∥ c)", "relative_intensity": 2, "raman_active": true, "kinetic_energy": "K 84%"}, {"frequency_cm-1": 137, "symmetry": "B1", "relative_intensity": null, "raman_active": true, "kinetic_energy": "K 97%"}, {"frequency_cm-1": 139, "symmetry": "E (⊥ c)", "relative_intensity": 9, "raman_active": true, "kinetic_energy": "K 78%, O 17%"}, {"frequency_cm-1": 159, "symmetry": "E (⊥ c)", "relative_intensity": 4, "raman_active": true, "kinetic_energy": "K 86%"}, {"frequency_cm-1": 188, "symmetry": "B2 (∥ c)", "relative_intensity": 9, "raman_active": true, "kinetic_energy": "K 65%, O 21%"}, {"frequency_cm-1": 202, "symmetry": "E (⊥ c)", "relative_intensity": 9, "raman_active": true, "kinetic_energy": "O 44%, K 44%"}, {"frequency_cm-1": 221, "symmetry": "A2", "relative_intensity": null, "raman_active": false, "kinetic_energy": "O 100%", "motion": "turns VO₄ groups"}, {"frequency_cm-1": 340, "symmetry": "A1", "relative_intensity": null, "raman_active": true, "kinetic_energy": "O 100%", "motion": "bends VO₄ groups"}, {"frequency_cm-1": 359, "symmetry": "B2 (∥ c)", "relative_intensity": 0, "raman_active": true, "kinetic_energy": "O 80%, V 20%", "motion": "bends VO₄ groups"}, {"frequency_cm-1": 366, "symmetry": "B1", "relative_intensity": null, "raman_active": true, "kinetic_energy": "O 97%", "motion": "bends VO₄ groups"}, {"frequency_cm-1": 381, "symmetry": "E (⊥ c)", "relative_intensity": 2, "raman_active": true, "kinetic_energy": "O 82%, V 16%", "motion": "bends VO₄ groups"}, {"frequency_cm-1": 782, "symmetry": "B2 (∥ c)", "relative_intensity": 50, "raman_active": true, "kinetic_energy": "O 64%, V 36%", "motion": "stretches V–O antisymmetrically"}, {"frequency_cm-1": 784, "symmetry": "E (⊥ c)", "relative_intensity": 100, "raman_active": true, "kinetic_energy": "O 64%, V 36%", "motion": "stretches V–O antisymmetrically"}, {"frequency_cm-1": 829, "symmetry": "A1", "relative_intensity": null, "raman_active": true, "kinetic_energy": "O 100%", "motion": "stretches V–O symmetrically"}]}, "structure": {"cell": {"a": 5.596, "c": 10.262}, "sites": [["K", "2a", 0, 0, 0], ["K", "4d", 0, 0.5, 0.25], ["V", "2b", 0, 0, 0.5], ["O", "8i", 0.1787, 0.1787, 0.4045]], "relaxed_in": "r²SCAN", "starting_structure": "a calculated one from the Materials Project"}, "ground_state": {"method": "r²SCAN", "program": "dft", "energy_above_hull_meV_per_atom": 71, "magnetic_order": "none"}, "notes_on_the_results": {"notes": ["The Born charges, as means over directions and each element's atoms, are 1.18 for K, 2.99 for V and −1.63 for O. A line's dipole needn't follow from the mean Born charges, since their principal values run from −3.09 to −0.88 for O.", "The remaining notes are on the crystal's structure and ground state.", "The crystal's relaxation moved far from the starting structure.", "The crystal lies 71 meV per atom above another structure of this formula, one built by analogy with a form of K₃PO₄, in space group Pnma.", "Another structure of this formula, one from the Materials Project in space group P2_13, lies 55 meV per atom below the crystal."]}, "run_times": {"this_property": ["r²SCAN DFPT Γ-point phonons, permittivity and Born charges with their ground state (8 atoms, 75 k-points, further k-points of its own for the field's response): 11 s on 16 vCPUs (AMD EPYC)."]}}